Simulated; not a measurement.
{"formula": "KFeIrP2", "space_group": "I-4m2", "property": "orbital make-up of the electronic states", "method": {"name": "r²SCAN, with Löwdin's projections of the states", "program": "our DFT code", "known_error": "In our tests on 61 crystals, our DFT code and VASP agreed within 0.05 eV on a centre and 1 point on a share nine times in ten, but another choice of orbitals often changes a share by 10 to 60% of itself, and typically moves a centre by 0.1 eV, or by 0.3 for an early metal's d and 0.7 for a metal's p."}, "notes": ["Our DFT code projects the states on free atoms' orbitals, made orthogonal by Löwdin's method, and our own script averages over energy, so counts and shares are approximate.", "A shell's centre is the mean energy of the middle 80% of its filled states, over all its element's atoms, and its marks are the means around their 10% and 90% points. Its count includes its share of the bonds, so a formally empty shell has one too.", "Energies are from the Fermi level, and states are counted down to −12 eV, or −17 for K 3p and P 3p. A shell may have gaps between its marks, so its centre is a mean and needn't be a level. Weight in a distant band can pull a mark far out, and the centre too.", "Densities of states are of both spins, and are converged to about 5%, except beside narrow peaks and in dips. Those at the Fermi level are averaged over about 0.1 eV, so beside a steep edge they take in its tail.", "The empty d shell of K isn't projected on, though those of Ca, Sr and Ba are. So the other atoms' figures take in part of that weight, and can read up to about a fifth higher than they would beside one of those three.", "The rest of the states lies in shells that aren't named, such as most elements' outer s, or in no orbital, as between the atoms. Most metals' empty p shells aren't projected on, so their neighbours' counts and shares take in part of that weight.", "These states are calculated without spin–orbit coupling, which would split Ir 5d.", "The remaining notes are on the crystal's structure and ground state.", "r²SCAN can give a metal moments that are too large, or that the real one lacks, and can choose the wrong order."], "caution": "The crystal's structure or ground state is in some doubt; see the notes after the results.", "structure": {"cell": {"a": 3.881, "c": 13.096}, "sites": [["K", "2a", 0, 0, 0], ["Fe", "2c", 0, 0.5, 0.25], ["Ir", "2d", 0, 0.5, 0.75], ["P", "4e", 0, 0, 0.3446]], "relaxed_in": "r²SCAN", "starting_structure": "a calculated one from the Alexandria database"}, "values": {"filled_shells": {"K 3p": {"electrons_per_atom": 6.0, "centre_eV": -14.92, "lower_mark_eV": -15.1, "upper_mark_eV": -14.8}, "Fe 3d": {"electrons_per_atom": 6.9, "centre_eV": -2.52, "lower_mark_eV": -5.0, "upper_mark_eV": -0.7}, "Ir 5d": {"electrons_per_atom": 8.0, "centre_eV": -4.03, "lower_mark_eV": -6.7, "upper_mark_eV": -1.2}, "P 3p": {"electrons_per_atom": 3.8, "centre_eV": -4.25, "lower_mark_eV": -6.4, "upper_mark_eV": -1.3}}, "states_at_the_fermi_level_per_eV_per_atom": 0.047, "mean_states_per_eV_per_atom_in_ranges_from_the_fermi_level": {"−1.5 to 0 eV": 0.54, "−0.3 to 0 eV": 0.099, "0 to 0.3 eV": 0.2, "0 to 1.5 eV": 0.47}, "shares_at_the_fermi_level_percent": {"Fe 3d": 45, "Ir 5d": 23, "P 3p": 22, "the rest": 10}, "states_at_the_fermi_level_per_eV_per_atom_of_its_element": {"Fe 3d": 0.11, "Ir 5d": 0.054, "P 3p": 0.026}}, "ground_state": {"method": "r²SCAN", "program": "our DFT code", "energy_above_hull_meV_per_atom": 0, "magnetic_order": "antiferromagnetic"}, "notes_on_the_results": {"notes": ["Within 1.5 eV of the Fermi level the density of states, per eV and atom and averaged over about 0.1 eV, is highest (1.24) at −0.80 eV. It stays above half of that from −0.97 to −0.48 eV. Within 1.5 eV of the Fermi level it is lowest (0.029) at −0.05 eV.", "The remaining notes are on the crystal's structure and ground state.", "The ground state's bands, in r²SCAN, touch or overlap only slightly, and that functional can close a real gap."]}, "run_times": {"this_property": ["Our DFT code, r²SCAN single point with density of states, 2 runs (10 atoms, 2,028-point k-mesh for the density of states, spin-polarised): 2.8 min (6×6×6 k-mesh) and 3.1 min (8×8×8 k-mesh) on 16 vCPUs (Intel Xeon)."]}}